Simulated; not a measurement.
{"formula": "Bi2PtIrO8", "space_group": "P2/m", "property": "altermagnetism and spin splitting", "method": {"name": "r²SCAN", "program": "dft", "known_error": "Its classing of a given order agreed with a second analysis for all 137 antiferromagnets in our tests, so it is as sure as the calculated order and structure."}, "notes": ["These values belong to the calculated collinear order, which may well not be the real one, and another order would have others.", "The values leave out spin–orbit coupling.", "The remaining notes are on the crystal's structure and ground state.", "Without a U, r²SCAN can turn an insulating oxide or halide with moments into a metal.", "The magnetic orders were compared without spin–orbit coupling, which is strong on Ir, and can change which is lowest.", "r²SCAN can give a metal moments that are too large, or that the real one lacks, and can choose the wrong order."], "values": {"is_altermagnet": false, "largest_spin_moment_within_a_sphere_μB": 0.55}, "structure": {"cell": {"a": 4.864, "b": 6.625, "c": 4.934, "beta": 90.96}, "sites": [["Bi", "2i", 0, 0.2484, 0], ["Pt", "1g", 0.5, 0, 0.5], ["Ir", "1h", 0.5, 0.5, 0.5], ["O", "2m", 0.226, 0, 0.1956], ["O", "2n", 0.2472, 0.5, 0.2047], ["O", "4o", 0.3125, 0.2533, 0.6527]], "relaxed_in": "r²SCAN", "starting_structure": "a calculated one from the Alexandria database"}, "ground_state": {"method": "r²SCAN", "program": "dft", "energy_above_hull_meV_per_atom": 124, "magnetic_order": "antiferromagnetic"}, "notes_on_the_results": {"notes": ["In the calculated order, spins are opposed in all of the Ir–Ir pairs at 4.86 Å and in all at 4.93 Å. The real crystal's pattern can be another.", "It isn't an altermagnet, since a translation takes one spin's atoms to the other's, which makes the two spins' bands the same at every k-point. None of the orders that were searched is one."]}}